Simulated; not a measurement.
{"series": "IrF* → Ir* + F* on IrAl(110)", "what_changes": "the layer that covers the face", "about": "These values are gathered from the members' own records, and the series may have further members that aren't given here. A pair of members is compared in the methods that have both. The methods disagree on it if two put it in opposite orders, each by more than any stated margin, and it's otherwise too close to tell if one is within that margin. Signs are counted likewise. A percentage is null where the mean size is within the margin. Agreement between methods doesn't show that they're right.", "quantities": [{"quantity": "the top above the reactants, in eV", "methods_and_checks": ["Plane-wave PAW DFT. rev-vdW-DF2 made the structures and vibrations, from starts that learned potentials proposed, and r²SCAN+rVV10, optB88-vdW and RPBE are single points on those structures. optB88-vdW is close kin to rev-vdW-DF2, so their agreement shows little. RPBE has no dispersion, so it binds large fragments too weakly, to the slab and to each other. A star marks what is adsorbed. Energies are electronic, with no zero-point energy unless they say so. PET-MAD ran with D3 dispersion. A covered cell keeps its whole layer, and no barrier to getting through that is counted. Against 15 barriers of small molecules on Ru, Rh, Ir and NiAl, derived from measurements (three are those of functionals that match molecular beams, one of them RPBE), the mean absolute error was 0.41 eV (46% of the mean size) in rev-vdW-DF2, 0.50 (55%) in r²SCAN+rVV10, 0.35 (39%) in optB88-vdW and 0.16 (18%) in RPBE. On average rev-vdW-DF2 put the 7 from the gas 0.56 eV (77%) too low, the 5 splittings on the surface 0.29 eV (31%) too low and the 3 recombinations 0.28 eV (22%) too high. In rev-vdW-DF2, 29 differences between them of over 0.2 eV (0.87 on average) were 58% off, and 86% had the right sign. So rev-vdW-DF2 missed our pass mark (0.2 eV and 25%, with differences under 50% off and 85% right in sign). RPBE met it. Trends between faces are barely tested. No measured case had a halogen, a precursor or a large ligand, or was on Mo or a silicide. That check is of clean faces. Among spectators only two values were checked, water's binding among O on Ru and CO's barrier to burning among O on Rh (with 0.44 of a layer, against the measured 0.5), and the mean absolute error was 0.18 eV (20% of the mean size) in rev-vdW-DF2, 0.33 (37%) in r²SCAN+rVV10, 0.18 (21%) in optB88-vdW and 0.27 (30%) in RPBE. These are too few for a pass."], "members": [{"member": "none", "r²SCAN+rVV10": 1.05, "optB88-vdW": 1.0, "RPBE": 1.16}, {"member": "Al*, 16 in the cell, or 15.6 a nm²", "note": "On the lowest proposed path DFT found no saddle, and its start relaxed straight to the products. Its own record lists doubts.", "r²SCAN+rVV10": 0.24, "optB88-vdW": 0.18, "RPBE": 0.43}]}]}